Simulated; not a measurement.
{"formula": "KBa2IrO4", "space_group": "I4/mmm", "property": "relaxed structure and formation energy", "method": {"name": "r²SCAN", "program": "dft", "known_error": "On oxides and halides in our tests, it missed measured formation enthalpies by 0.07 eV per atom and volumes by 1% on average. Its competing phases and elements may have used any of our builds. Put on one zero, their energies agreed within 0.13 meV per atom in nine of ten, but about one magnetic run in fifty ended in another state."}, "notes": ["A learned potential took the relaxation's first steps, and DFT finished it. No distortion of lower symmetry was looked for, except any that an order of spins or orbitals brings, so the crystal may be unstable against one.", "The values with spin–orbit coupling rest on a further run, with no atom moved and the spins started along c. All the others leave it out.", "The hull is built from a list of measured and predicted phases of these elements, in the same method. Most of those were relaxed by a learned potential and then loosely by DFT, which in a few left the potential's cell as it was.", "In our tests the cohesive energies of 22 transition metals missed by 0.4 eV per atom on average, and a compound carries its elements' errors in proportion.", "The formation energy is relative to bcc K, bcc Ba, fcc Ir and O₂ molecules.", "Our list of phases has no other structure of this formula, so none was compared.", "Its gap is called direct or indirect in the zone of the magnetic cell, which is twice as large as the crystal's primitive cell and folds its bands.", "The magnetic orders were compared without spin–orbit coupling, which is strong on Ir, and can change which is lowest.", "r²SCAN can choose the wrong magnetic order, or give one to a crystal that really has none."], "caution": "Some of these results are doubtful; see the notes after them.", "values": {"formation_energy_eV_per_atom": -2.038, "energy_above_hull_meV_per_atom": 18, "cohesive_energy_eV_per_atom": 4.96, "band_gap_eV": 0.66, "gap_is_direct": false, "least_direct_gap_eV": 0.72, "density_g_per_cm3": 6.64, "volume_Å3_per_atom": 17.81, "magnetic_order": "antiferromagnetic", "kind_of_order_is_decided_in_this_method": true, "net_moment_μB_per_formula_unit": 0.0, "formation_energy_with_spin_orbit_eV_per_atom": -2.043, "band_gap_with_spin_orbit_eV": 0.68, "dimensions_of_bonding": 3, "is_polar": false, "nearest_neighbours_Å": {"Ir–O": 1.96, "K–O": 2.49, "Ba–O": 2.87}, "neighbours": {"K": "4 O at 2.49 Å [KO₄ square]", "Ba": "8 O at 2.87 Å [distorted BaO₈ cube]", "Ir": "4 O at 1.96 Å [IrO₄ square]", "O": "1 Ir at 1.96 Å, 1 K at 2.49 Å and 4 Ba at 2.87 Å"}, "shortest_distances_of_other_pairs_Å": {"K–Ir": 3.59, "Ba–Ba": 3.59, "K–Ba": 3.62, "Ba–Ir": 3.62}, "lowest_mixture_of_other_formulas": [{"formula": "KBa3IrO6", "space_group": "R-3c", "share_of_atoms": 0.458, "formation_energy_eV_per_atom": -2.2, "structure_is_by_analogy": true}, {"formula": "K2BaIrO4", "space_group": "I-4m2", "share_of_atoms": 0.333, "formation_energy_eV_per_atom": -1.761, "structure_is_from": "Alexandria"}, {"formula": "BaO", "space_group": "Fm-3m", "share_of_atoms": 0.167, "formation_energy_eV_per_atom": -2.759, "structure_is_from": "the Materials Project"}, {"formula": "Ir", "share_of_atoms": 0.042}], "energy_above_that_mixture_meV_per_atom": 18}, "structure": {"cell": {"a": 6.297, "c": 7.185}, "sites": [["K", "2a", 0, 0, 0], ["Ba", "4d", 0, 0.5, 0.25], ["Ir", "2b", 0, 0, 0.5], ["O", "8h", 0.2799, 0.2799, 0]], "relaxed_in": "r²SCAN", "before_relaxation": {"source": "a calculated one from the Alexandria database", "space_group": "I4/mmm", "cell": {"a": 6.358, "c": 7.319}, "sites": [["K", "2a", 0, 0, 0], ["Ba", "4d", 0, 0.5, 0.25], ["Ir", "2b", 0, 0, 0.5], ["O", "8h", 0.2801, 0.2801, 0]]}}, "notes_on_the_results": {"notes": ["Through its 8 O, Ba shares faces with 2 Ba, edges with 4 Ba and 4 Ir, and corners with 8 Ba. Through its 4 O, Ir shares edges with 8 Ba. That count leaves out K.", "In its magnetic order, a distortion strains the crystal by up to 1.8% and shifts atoms by up to 0.03 Å, which is averaged out in the structure that is given. Before that averaging, Ir has 4 O (2 at 1.90 and 2 at 2.02 Å).", "Without a U, the gap in r²SCAN of a compound with moments on an open d shell can be several times too narrow."]}, "run_times": {"relaxation_and_ground_state": ["The learned potential PET-MAD, first guess at the structure, which DFT may not use (8 atoms): 11 s on 4 vCPUs (Intel Xeon).", "r²SCAN single point, 7 runs (spin-polarised): from 18 s (8 atoms, 5×5×5 k-mesh, light settings) to 68 s (8 atoms, 9×9×9 k-mesh) on 4 vCPUs (Intel Xeon), summing to 4.2 min.", "r²SCAN single point, 2 runs (32 atoms, spin-polarised, light settings): 16 s (64 k-points) and 27 s (4×4×4 k-mesh) on 16 vCPUs.", "r²SCAN relaxation (8 atoms, 7×7×7 k-mesh, spin-polarised, 5 steps): 58 s on 16 vCPUs (Intel Xeon).", "r²SCAN single point, 6 runs: from 8 s (8 atoms, 192 k-points, light settings) to 36 s (16 atoms, 96 k-points, spin-polarised, light settings) on 4 vCPUs (Intel Xeon), summing to 2.2 min.", "r²SCAN single point, 4 runs (16 atoms, spin-polarised): from 13 s (108 k-points, light settings) to 23 s (144 k-points) on 16 vCPUs (Intel Xeon), summing to 68 s.", "r²SCAN relaxation, 3 runs (spin-polarised): from 14 s (8 atoms, 5×5×5 k-mesh, 9 steps) to 26 s (16 atoms, 144 k-points, 6 steps) on 16 vCPUs (Intel Xeon), summing to 63 s.", "r²SCAN single point with band energies, 3 runs (16 atoms, 144 k-points, spin-polarised): from 9 s (bands at 21 k-points) to 32 s (bands at 96 k-points) on 16 vCPUs, summing to 62 s.", "r²SCAN single point with band energies (16 atoms, 48 k-points, bands at 11 k-points, spin-polarised): 27 s on 4 vCPUs (Intel Xeon).", "r²SCAN+SOC single point with band energies (16 atoms, 48 k-points, bands at 11 k-points): 25 s on 16 vCPUs (Intel Xeon).", "Together these used 1.9 vCPU-hours."]}}